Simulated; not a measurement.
{"formula": "SrGaAs", "space_group": "Pnma", "property": "Seebeck coefficient against doping and temperature", "of": {"carriers": "electrons"}, "method": {"name": "Boltzmann equation at a constant relaxation time, on HSE06's bands with spin–orbit coupling, as our own script fitted them to its levels and r²SCAN's", "program": "The DFT code and BoltzTraP2 26.3.1", "known_error": "In our tests on five undoped semimetals at 300 K, it had the wrong sign in two, and missed the measured coefficients by 8 to 79 μV/K, while it gave another, Fe₂VAl, a false gap of about 1 eV. In later tests with the DFT code on ScAs and WSi₂, whose bands overlap by over 1 eV, it had the right signs, and missed their small coefficients by up to 7 μV/K. Our only test on a doped crystal whose bands overlap by over 0.1 eV in r²SCAN was Cu₃SbSe₄, which is really a semiconductor, and there it missed measured coefficients by up to 370 μV/K."}, "notes": ["BoltzTraP2 interpolated the bands from 621 k-points that symmetry leaves distinct, and misses further points near the edges by about 6 meV.", "Each mass is that of one parabolic band with as many electrons and the same conductivity or Seebeck coefficient. Those are of the electrons alone, and count the undoped crystal's own among them.", "The values without an axis are for grains of all orientations side by side.", "While one sign of carrier conducts, the coefficient depends on how the relaxation time changes with energy, and not on its length. The second set of values has scattering in proportion to the density of states, which in doped crystals missed measurements by more, nearly always falling short, and sometimes had the wrong sign. Among undoped semimetals it had the measured sign in CoSi, NbP, NbAs, TaAs and ScAs, but on r²SCAN's bands not in Fe₂VAl.", "Doping only moves the Fermi level in the static crystal's bands, which is crude at 10²¹ per cm³. Phonon drag and polarons are left out, and whether the crystal can be so doped or so heated isn't calculated."], "caution": "Some of these results are doubtful; see the notes after them.", "values": {"net_doping_per_cm3": [1e+18, 1e+19, 1e+20, 1e+21], "seebeck_coefficient_microvolt_per_K": {"300 K": [35, 23, -66, -33], "600 K": [21, 13, -60, -62], "900 K": [12, 7, -40, -87]}, "seebeck_coefficient_with_scattering_by_density_of_states_microvolt_per_K": {"300 K": [21, 22, 6, -5], "600 K": [21, 22, 19, -5], "900 K": [27, 27, 24, 0]}, "seebeck_coefficient_by_axis_microvolt_per_K": {"a": {"300 K": [22, 12, -74, -35], "600 K": [-14, -22, -89, -70], "900 K": [-39, -44, -89, -103]}, "b": {"300 K": [44, 34, -61, -33], "600 K": [40, 32, -43, -60], "900 K": [35, 31, -15, -82]}, "c": {"300 K": [6, -11, -76, -29], "600 K": [-25, -34, -92, -59], "900 K": [-44, -49, -87, -89]}}, "conductivity_over_relaxation_time_1e18_per_ohm_m_s": {"300 K": [12, 12, 17, 77], "600 K": [18, 17, 19, 73], "900 K": [25, 25, 25, 69]}, "conductivity_over_relaxation_time_by_axis_1e18_per_ohm_m_s": {"a": {"300 K": [4.4, 4.2, 6.5, 39], "600 K": [6.1, 6.2, 7.6, 37], "900 K": [8.7, 8.8, 9.9, 35]}, "b": {"300 K": [26, 24, 31, 130], "600 K": [37, 36, 37, 130], "900 K": [51, 51, 50, 120]}, "c": {"300 K": [6.3, 6.3, 12, 57], "600 K": [9.8, 9.9, 13, 54], "900 K": [14, 14, 16, 51]}}, "undoped_seebeck_coefficient_microvolt_per_K": {"300 K": 36, "600 K": 22, "900 K": 12}, "undoped_seebeck_coefficient_with_scattering_by_density_of_states_microvolt_per_K": {"300 K": 21, "600 K": 21, "900 K": 27}, "undoped_seebeck_coefficient_by_axis_microvolt_per_K": {"a": {"300 K": 23, "600 K": -13, "900 K": -38}, "b": {"300 K": 45, "600 K": 40, "900 K": 36}, "c": {"300 K": 7, "600 K": -24, "900 K": -44}}, "undoped_conductivity_over_relaxation_time_1e18_per_ohm_m_s": {"300 K": 12, "600 K": 18, "900 K": 25}, "undoped_conductivity_over_relaxation_time_by_axis_1e18_per_ohm_m_s": {"a": {"300 K": 4.4, "600 K": 6.1, "900 K": 8.7}, "b": {"300 K": 26, "600 K": 37, "900 K": 51}, "c": {"300 K": 6.3, "600 K": 9.8, "900 K": 14}}, "undoped_carriers_of_each_sign_per_cm3": {"300 K": 2.1e+19, "600 K": 4.7e+19, "900 K": 9.1e+19}, "fermi_level_above_the_conduction_band_bottom_eV": {"300 K": [0.08, 0.09, 0.17, 0.4], "600 K": [0.08, 0.09, 0.15, 0.39], "900 K": [0.08, 0.08, 0.13, 0.37]}, "conductivity_mass_in_electron_masses": {"300 K": [0.12, 0.13, 0.18, 0.37], "600 K": [0.18, 0.18, 0.21, 0.39], "900 K": [0.25, 0.25, 0.27, 0.41]}, "seebeck_mass_in_electron_masses": {"300 K": [0.33, 0.35, 0.61, 1.1], "600 K": [0.54, 0.55, 0.66, 1.1], "900 K": [0.72, 0.72, 0.78, 1.1]}, "highest_power_factor_over_relaxation_time_1e10_W_per_m_K2_s": {"300 K": 9.8, "600 K": 30, "900 K": 52}, "doping_at_that_power_factor_per_cm3": {"300 K": 7e+20, "600 K": 7e+20, "900 K": 1e+21}, "seebeck_coefficient_at_that_power_factor_microvolt_per_K": {"300 K": -41, "600 K": -74, "900 K": -87}, "overlap_of_these_bands_eV": 0.14}, "structure": {"cell": {"a": 7.474, "b": 4.648, "c": 8.845}, "sites": [["Sr", "4c", 0.1279, 0.25, 0.1651], ["Ga", "4c", 0.4917, 0.25, 0.9299], ["As", "4c", 0.1611, 0.25, 0.8203]], "relaxed_in": "r²SCAN+rVV10", "starting_structure": "a calculated one from the Alexandria database"}, "ground_state": {"method": "r²SCAN+rVV10", "program": "dft", "energy_above_hull_meV_per_atom": 19, "magnetic_order": "none"}, "notes_on_the_results": {"notes": ["The bands are r²SCAN's, corrected by a fit to HSE06's own levels at 62 k-points. Near the edges the fit misses a point that is left out of it by about 22 meV, on average.", "The bands have an overlap of 0.14 eV, against an overlap of 0.15 eV in r²SCAN with spin–orbit coupling. A narrow gap or an overlap can change much with the method, and these results with it. HSE06 was made self-consistent on a thin k-mesh, which can widen a narrow gap by about 0.05 eV.", "Within 0.3 eV of their bottom, the conduction bands have minima at the zone-boundary point k = (0.5, 0, 0.5) (one valley, shared by 2 bands), at a point near k = (0, 0, 0.38) (2 valleys, 0.09 eV higher) and at a point near k = (0.4, 0, 0) (2 valleys, 0.14 eV higher). Here k is in the reciprocal axes of the conventional cell. Near the conduction band's bottom the fit misses one of HSE06's own levels by 27 meV, so a valley there may be only the fit's, and the electrons' masses and coefficients may be well off. Valleys with a barrier of under 15 meV between them count as one.", "If the real crystal has a gap, even HSE06 may leave it too narrow or closed, since the structure was relaxed without one, which can move the bonds that set it.", "The undoped crystal's own electrons and holes change the coefficient by 10 μV/K or more up to 10²⁰ per cm³ at 300 K, up to 10²⁰ at 600 K and up to 10²⁰ at 900 K, and the second set's often at heavier doping and lower temperature too. Those values, of which some even have their sign reversed, hang on the overlap, and on giving electrons and holes the same relaxation time.", "The undoped values hang on the overlap, and the coefficient above all on the assumption that electrons and holes have the same relaxation time.", "The highest power factor is sought among the dopings of 10¹⁷ to 10²¹ per cm³ that give the coefficient the carriers' own sign, and leave the Fermi level within 0.5 eV of the overlap. At 900 K it is still rising at one of those limits. At 300, 600 and 900 K its coefficient is under 100 μV/K in size, so the carriers' own conduction of heat would leave a poor thermoelectric.", "The remaining notes are on the crystal's structure and ground state.", "The ground state's bands, in r²SCAN+rVV10, touch or overlap only slightly, and that functional can close a real gap."]}, "run_times": {"this_property": ["r²SCAN single point, 2 runs (12 atoms): 7 s (45 k-points) and 28 s (280 k-points) on 4 vCPUs (AMD EPYC).", "r²SCAN single point with band energies, 3 runs (12 atoms, 144 k-points): from 14 s (bands at 50 k-points) to 22 s (bands at 457 k-points) on 16 vCPUs, summing to 54 s.", "r²SCAN single point with band energies (12 atoms, 144 k-points, bands at 10 k-points): 18 s on 4 vCPUs (AMD EPYC).", "r²SCAN+SOC single point with band energies, 12 runs (12 atoms, 200 k-points): from 19 s (bands at 8 k-points) to 59 s (bands at 83 k-points) on 16 vCPUs, summing to 8.2 min.", "Gaussian-process model of a hybrid's correction to the bands, 5 runs: 2 to 3 s each on 4 vCPUs (Intel Xeon), summing to 12 s.", "HSE06+SOC single point with band energies, 5 runs (12 atoms, 18 k-points, light settings): from 60 s (bands at 12 k-points) to 90 s (bands at 9 k-points) on 32 vCPUs, summing to 6.0 min.", "BoltzTraP2, band interpolation and Boltzmann transport (12 atoms, 8 bands, 621 irreducible k-points): 12 s on 4 vCPUs (Intel Xeon).", "BoltzTraP2, band interpolation and search for valleys (12 atoms, 8 bands, 621 irreducible k-points): 11 s on 4 vCPUs (Intel Xeon).", "Together these used 5.7 vCPU-hours."]}}